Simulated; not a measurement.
{"film": "amorphous In–Ga–Zn oxide (In:Ga:Zn = 1:3:2)", "defect": "one or two trapped holes", "series": "Trapped holes in amorphous In–Ga–Zn oxide (In:Ga:Zn = 1:3:2), from site to site", "method": "Plane-wave PAW DFT in our DFT code, at the one k-point (¼, ¼, ¼) and at the film's own fixed lattice. r²SCAN found the structures, with the middle of a smooth cutoff at 330 eV in the searches and then at 540 eV. HSE06, DD-PBE0 and HISS are single points at those structures, at 510 eV. DD-PBE0 has 1/ε∞ = 0.294 of exact exchange, by the film's calculated ε∞, and HISS is a double range-separated hybrid. An even number of electrons was relaxed without spin, and then tested for a lower magnetic state in r²SCAN, but not in the hybrids. \"HSE06, relaxed\" is no single point, but has each structure converged again in HSE06. At each charge DFT relaxed starting structures about the site. Where a first round of those gave a form of the wanted sort, with an even number of electrons, a learned potential proposed more. The lowest form of that sort was taken, which needn't be the lowest in the cell. Where hops were searched, it then settled, step by step, into any lower minimum that it reaches with its charge kept, either over less than 0.2 eV or, if that minimum is no hop away, by a way no higher than its lowest hop. The film wasn't annealed about it. No atom comes or goes, and charge 0 is the perfect film. At +2 two O are bonded, as a peroxide. The first starts lay within about 3.5 Å of the chosen O, and were followed wherever they relaxed to. At +1 one hole is trapped, within 4.2 Å of the chosen O, and may lie on other atoms. A single hole counts as trapped if two atoms have at least 0.45 of its spin in r²SCAN, by Hirshfeld's moments. r²SCAN tends to spread a hole, and to distort the film too little about it. It may find none where a hybrid would, and the hybrids' single points may bind one too weakly. That, or a missed form, would make the correlation energy U too low. So a hole was also relaxed in HSE06 directly, with the metals pushed back from one O near the defect, and the spin set there. It began from r²SCAN's lowest minimum, or from the form with no hole, and r²SCAN's starts may include its result. In \"HSE06, relaxed\", levels and comparisons between sites take the lower of the two forms, unless that hole went over 4.2 Å away. Where it's over 0.1 eV the lower, those comparisons leave out the other methods' values that involve this charge, as a film's means always do. They leave out those values in every method where HSE06's hole didn't stay at the defect, and r²SCAN's lies over 0.2 eV above one that spread or went elsewhere. A formation energy has the Fermi level at the same method's conduction edge and has Kumagai and Oba's correction for a charge's images. A level (q/q′) is the Fermi level at which those charges' lowest forms tie. Unless they say otherwise, levels are counted from the same method's conduction edge in the perfect cell, with its atoms at rest, so a positive one is in the band. The valence edge is that cell's highest filled level, and a level under it means that the holes would rather be in the band. Two charges' forms may lie at different places, and what is calculated from both then includes the energy of that move. The edges are from a 2×2×2 mesh through Γ. Electrons that spread over more than a quarter of the atoms are the band's, and give no value. Atoms' charges and spins, lengths and harmonic wavenumbers are r²SCAN's, the last with all but the defect's own atoms held. A free energy adds the ideal gases, those atoms' modes and an O₂'s spin states, less the chosen O's three modes for each O of the film that those atoms include or replace, and no other change in the film's vibrations or edges. To see whether the glass itself had relaxed, each of r²SCAN's forms was undone and relaxed, which can miss a gain. A form one hop away wasn't, and may include one. It's the end of a hop that was recorded, and others may end lower. In, Ga and Zn count as bonded to O, F or N within 2.65, 2.35 and 2.5 Å, and to Cl within 0.35 more. Two anions are bonded within 2.1 Å, or 2.3 with Cl. A metal's count of O leaves out an added O₂. Its bond to O is broken or made if it passes that length by 0.15 Å on both sides. Coordinates are in Å from the middle of the defect's anions, or from the O that has most of a lone hole, as are a form's distances to the chosen site and to other forms. The film's change leaves out any atom that is added or taken out, with its bonds.", "film's_making": "The film is modelled by 8 cubic, periodic and stoichiometric cells of 168 atoms, with no surface and no hydrogen of their own. A learned potential cooled each from a melt, at 10 K/ps from 1,900 to 700 K, at no pressure. r²SCAN relaxed the cells to zero pressure, though a cube keeps a shear stress of about 1 GPa, and aged them: it put a vacancy (neutral, and +2) or a proton at each O, or a hydride beside each metal atom, relaxed, undid that and relaxed again, and kept any form that was over 0.04 eV lower with no O–O or metal–metal bond. A wider search can still find lower ones. A sputtered or ALD film isn't made so, and its structure may differ.", "known_errors": "At 30 sites of ten such defects in three compositions, r²SCAN's search was repeated with up to twice the starts and other random shakes. Of their 55 forms, 51 kept their energy within 0.05 eV. The other four differed by 0.3 to 0.5 eV (20 to 35% of r²SCAN's mean gap), two each way, so a search can miss a lower form. In cells four times as large, relaxed again in r²SCAN at the lower cutoff and with no new search, 55 formation energies moved by 0.13 eV, and 39 levels by 0.12 (root mean squares; both about 9% of that gap). Those of charged added O, of two holes and of two trapped electrons moved by up to 0.5. One lone hole spread further there. At the same structures, 16 r²SCAN levels differed in VASP by 0.04 eV, and 47 formation energies by 0.08 (root mean squares; 3 and 6% of that gap). From each method's conduction edge, 27 two-electron levels of added O, and of N, F or Cl in an O's place, lay on average 0.60 eV higher in r²SCAN than in the RPA with G₀W₀'s edge, and 0.42 higher in HSE06 (20 and 14% of G₀W₀'s gap). DD-PBE0's and HISS's differed from the RPA's by 2 and 4% of it (root mean squares).", "lab_check": "No energy or level of this defect in an amorphous film was compared with a measurement, so those and their trends with composition are unchecked. We found no sound measured energy of a peroxide of In, Ga or Zn. In crystals, the enthalpies of making Li₂O₂, SrO₂ and BaO₂ from their metals' oxides and O₂ were compared with measured ones, at 298 K and with r²SCAN's harmonic modes. HSE06's were too high by 0.29 eV for each added O (a root mean square; 49% of their size), which misses our bar of 0.2 eV, DD-PBE0's by 49%, HISS's by 41% and r²SCAN's by 27%. HSE06's changes between metals were off by 17% of the measured changes, within our bar of 50%. In crystalline β-Ga₂O₃ a spin resonance is put down to a hole that traps itself on one O, though that is disputed. r²SCAN's search found none there, which is a miss. HSE06's direct relaxation was added after that, and so doesn't count, but traps one, with its level 0.14 eV (3% of the gap) over the valence edge. HSE06's gap of amorphous InGaZnO₄ is 21% under measured ones, and DD-PBE0's and HISS's are 8 to 9% over.", "cell": {"atoms": "In12 Ga36 Zn24 O96", "side_Å": 12.78, "film's_density_g/cm³": 5.48}, "site": "cell 3, site 122, an O that was chosen for having the largest share of its cell's highest filled level in r²SCAN", "that_O_in_the_perfect_film": {"its_metals_(and_how_many_O_each_has)": "Zn at 1.93 Å (5 O), Zn at 2.07 Å (5 O), In at 2.09 Å (5 O), Zn at 2.14 Å (5 O)", "Bader_charge_e": -1.27, "electron's_potential_energy_over_the_mean_at_O_eV": 0.55, "atoms_within_3.5_Å_of_it_xyz": "O 0.00 0.00 0.00; Zn -0.31 0.51 1.84; Zn 0.13 -2.02 -0.41; In 1.17 1.52 -0.81; Zn -2.11 0.15 -0.32; O -1.85 1.63 1.08; O -1.82 -1.73 -1.08; O 0.30 1.12 -2.70; O -0.68 -1.27 2.56; O 2.90 0.22 -0.47; O 1.22 -2.16 -1.99; O 1.37 -2.78 0.95; O 1.86 -0.28 2.72; Ga 1.05 -1.92 2.52; O 0.45 3.32 0.22; O -2.56 0.43 -2.32"}, "cell's_gap_eV": {"r²SCAN": 1.78, "HSE06": 2.94, "DD-PBE0": 4.08, "HISS": 3.87, "HSE06, relaxed": 3.0}, "calculated_static_permittivity_in_the_correction": 11.3, "charges": [{"charge": "+2", "starting_structures": "50, of which 6 shared their charge with a band, or had no bond to hold it", "it_is": "a peroxide ion", "bonds": ["O–O at 1.512 Å"], "its_anions": [{"atom": "O", "its_metals_(and_how_many_O_each_has)": "Zn at 1.96 Å (4 O), Zn at 2.06 Å (5 O), In at 2.46 Å (5 O)", "Bader_charge_e": -0.72}, {"atom": "O", "its_metals_(and_how_many_O_each_has)": "Zn at 2.01 Å (5 O), In at 2.34 Å (6 O), Zn at 2.49 Å (5 O)", "Bader_charge_e": -0.71}], "from_the_chosen_site_Å": 1.98, "film's_change": {"furthest_move": "O by 1.23 Å", "move_over_0.5_Å": "1 O and 1 Zn", "bonds_broken": "1 Zn–O"}, "atoms_within_3.5_Å_xyz": "O 0.51 -0.48 -0.29; O -0.51 0.48 0.29; Zn 1.23 -0.96 1.47; Zn -1.08 -1.59 -0.97; Zn -0.09 2.45 0.27; O 1.84 2.08 -0.28; In -2.14 -0.30 1.78; In 2.52 0.42 -1.39; O -2.58 -1.58 0.22; O 1.70 0.62 2.50; O -1.27 -1.08 -2.89; Zn -2.26 1.81 -1.72; O 0.61 -2.71 1.94; O -0.72 1.73 -2.86", "its_own_atoms'_wavenumbers_cm⁻¹": [818, 449, 435, 350, 196, 150], "formation_energy_eV": {"r²SCAN": 3.92, "HSE06": 4.4, "DD-PBE0": 5.41, "HISS": 5.43, "HSE06, relaxed": 4.44}, "of_which_the_images'_correction_in_r²SCAN_eV": 0.5}, {"charge": "+1", "starting_structures": "11", "atoms_with_at_least_0.1_of_the_hole's_spin": [{"atom": "O", "its_metals_(and_how_many_O_each_has)": "Zn at 1.94 Å (5 O), In at 2.16 Å (5 O), Zn at 2.19 Å (5 O), Zn at 2.22 Å (5 O)", "Bader_charge_e": -1.04, "spin": 0.41}, {"atom": "O", "its_metals_(and_how_many_O_each_has)": "Zn at 2.01 Å (5 O), Zn at 2.03 Å (5 O), Zn at 2.04 Å (5 O), In at 2.18 Å (6 O)", "Bader_charge_e": -1.17, "spin": 0.23, "from_the_first_Å": 2.51}], "from_the_chosen_site_Å": 0.05, "film's_change": {"furthest_move": "O by 0.23 Å"}, "atoms_within_3.5_Å_xyz": "O 0.00 0.00 0.00; Zn -0.21 0.43 1.88; In 1.23 1.56 -0.84; Zn -2.16 0.05 -0.33; Zn 0.10 -2.18 -0.40; O -1.75 1.48 1.04; O -1.80 -1.78 -1.06; O 0.33 1.06 -2.69; O 2.88 0.18 -0.47; O -0.67 -1.35 2.53; O 1.19 -2.15 -1.97; O 1.82 -0.31 2.69; O 1.39 -2.82 0.94; O 0.46 3.29 0.21; Ga 1.06 -2.00 2.54; O -2.55 0.36 -2.32", "formation_energy_eV": {"r²SCAN": 1.91, "HSE06": 2.56, "DD-PBE0": 3.11, "HISS": 3.18, "HSE06, relaxed": 2.4}, "of_which_the_images'_correction_in_r²SCAN_eV": 0.13, "the_hole_as_it_relaxed_in_HSE06_directly,_with_that_method's_lengths_and_spins": {"atoms_with_at_least_0.1_of_the_hole's_spin": [{"atom": "O", "its_metals_(and_how_many_O_each_has)": "Zn at 1.95 Å (5 O), In at 2.14 Å (5 O), Zn at 2.15 Å (5 O)", "spin": 0.65}, {"atom": "O", "its_metals_(and_how_many_O_each_has)": "Zn at 2.04 Å (5 O), Zn at 2.07 Å (5 O), Zn at 2.08 Å (5 O), In at 2.18 Å (6 O)", "spin": 0.27, "from_the_first_Å": 2.32}], "from_the_chosen_site_Å": 0.35, "from_the_other_charges'_forms_Å": {"+2": 1.7}, "film's_change": {"furthest_move": "Zn by 0.40 Å", "bonds_broken": "1 Zn–O"}, "formation_energy_eV": {"HSE06, relaxed": 2.4}}}], "between_the_charges'_forms_in_r²SCAN_Å": {"+2 and +1": 1.9}, "levels_from_the_conduction_edge_eV": {"(+2/0)": {"r²SCAN": -1.96, "HSE06": -2.2, "DD-PBE0": -2.71, "HISS": -2.72, "HSE06, relaxed": -2.22}, "(+2/+1)": {"r²SCAN": -2.01, "HSE06": -1.85, "DD-PBE0": -2.3, "HISS": -2.25, "HSE06, relaxed": -2.04}, "(+1/0)": {"r²SCAN": -1.91, "HSE06": -2.56, "DD-PBE0": -3.11, "HISS": -3.18, "HSE06, relaxed": -2.4}}, "those_levels_over_the_valence_edge_eV": {"(+2/0)": {"r²SCAN": -0.18, "HSE06": 0.74, "DD-PBE0": 1.37, "HISS": 1.16, "HSE06, relaxed": 0.78}, "(+2/+1)": {"r²SCAN": -0.23, "HSE06": 1.09, "DD-PBE0": 1.77, "HISS": 1.62, "HSE06, relaxed": 0.96}, "(+1/0)": {"r²SCAN": -0.13, "HSE06": 0.38, "DD-PBE0": 0.97, "HISS": 0.69, "HSE06, relaxed": 0.6}}, "correlation_energy_U,_the_second_electron's_level_less_the_first's_eV": {"r²SCAN": 0.1, "HSE06": -0.71, "DD-PBE0": -0.81, "HISS": -0.93, "HSE06, relaxed": -0.36}, "repeats": [{"method": "r²SCAN in VASP 6.6.1, with its usual PAW potentials (In_d, Ga_d, Zn and O), at 600 eV and at the same k-point and structures. Where a filled level lies within 0.5 eV of the conduction edge, the lower of a singlet and a triplet is taken. A charged cell's PBEsol start warns of BRMIX, as it begins from neutral atoms. The gases, the alignment, the gap and the edge are VASP's own, the last two from a run at Γ alone.", "cell's_gap_eV": 1.73, "formation_energy_by_charge_eV": {"+2": 3.91}}], "notes": ["In r²SCAN the level (+2/0) is under the valence edge, so that charge's holes would rather be in the band.", "In r²SCAN the level (+2/+1) is under the valence edge, so that charge's holes would rather be in the band.", "In r²SCAN the level (+1/0) is under the valence edge, so that charge's holes would rather be in the band."], "note_on_the_runs": "A run of rough relaxations has up to four, with the time of all and the steps of the longest.", "run_times": ["rough r²SCAN relaxations of a search, in our DFT code, 26 runs (168 atoms): 85 to 1,638 s each on 4 vCPUs (AMD EPYC, Intel Xeon).", "relaxations with a learned potential, and not DFT (168 atoms): 5 s on one shared H100.", "r²SCAN relaxation and single point, in our DFT code, 3 runs (168 atoms): 256 to 988 s each on 8 vCPUs (AMD EPYC, Intel Xeon).", "single points in HSE06, DD-PBE0, HISS, with the search for lower states, in our DFT code, 2 runs (168 atoms): 42 to 241 s each on one H100.", "HSE06 relaxation and single point, in our DFT code, 3 runs (168 atoms): 27 to 59 s each on one H100.", "r²SCAN force constants by finite differences, in our DFT code, 2 runs (168 atoms): 171 to 529 s each on 8 vCPUs (AMD EPYC, Intel Xeon).", "rough r²SCAN relaxations of a search, in our DFT code (168 atoms): 55 s on 8 vCPUs (AMD EPYC).", "single points in HSE06, DD-PBE0, HISS, with the search for lower states, in our DFT code (168 atoms): 39 s on one H200.", "HSE06 relaxation and single point, in our DFT code (168 atoms): 19 s on one H200.", "single points in r²SCAN, HSE06, DD-PBE0, HISS, with the search for lower states, in our DFT code (168 atoms): 130 s on one H200.", "single points in HSE06, with the search for lower states, in our DFT code (168 atoms): 36 s on one H200."]}